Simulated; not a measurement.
{"formula": "BiMg2VO6", "space_group": "Pnma", "property": "the electronic and static permittivities, Born charges and optical vibrations at Γ", "method": {"name": "the dielectric response, starting from the crystal as relaxed in HSE06+D3", "program": "our DFT code", "run_in": "HSE06+D3", "by_quantity": ["birefringence: HSE06+D3, of the electrons alone, at long wavelengths; in size", "refractive index: HSE06+D3, of the electrons alone, at long wavelengths"], "in_general": "Perturbation theory gives the electronic permittivity and, except in most magnets, the Born charges. Where it can't take the ground state's functional, another stands in. Harmonic vibrations give the ions' part. Against measurements, r²SCAN's electronic permittivity was typically 5% off (HSE06's 2%), at worst 31% high or 66% low, and the top frequency 3%. Across 120 crystals, r²SCAN's static permittivity was typically 4% off below 20, and 21% above. Our DFT code gives the electrons' response and force constants. A repeat uses VASP. Our own scripts take slopes where runs give only forces or Berry phases, impose symmetry and sum rules, find the modes, and apply Gonze and Lee's formulas.", "caveats": ["Our DFT code calculated the response to a field and the vibrations at Γ by perturbation theory in HSE06+D3, for the relaxed crystal. The force constants come from a coarser k-mesh than usual, and are corrected by the change that r²SCAN shows between the two. The field's k-mesh was a little too coarse. So the response is corrected by two thirds of the change that r²SCAN shows from that mesh to a converged one, since HSE06's electronic permittivity changed by about that share in our tests.", "Those differ slightly, which adds to the error of any difference between the runs, and can by itself fail a check."]}, "structure": {"cell": {"a": 12.079, "b": 5.399, "c": 7.836}, "sites": [["Bi", "4c", 0.0937, 0.25, 0.0119], ["Mg", "4c", 0.4067, 0.25, 0.1873], ["Mg", "4c", 0.4164, 0.25, 0.8019], ["V", "4c", 0.1981, 0.25, 0.4803], ["O", "4c", 0.2579, 0.25, 0.2885], ["O", "4c", 0.2933, 0.25, 0.6346], ["O", "8d", 0.0069, 0.5029, 0.8308], ["O", "8d", 0.1165, 0.5081, 0.4936]], "relaxed_in": "HSE06+D3", "starting_structure": "a calculated one from the Materials Project"}, "values": {"electronic_permittivity": 3.64, "static_permittivity": 12.0, "refractive_index": 1.907, "birefringence": 0.131, "lowest_optical_vibration_at_Γ_in_cm⁻¹": 35, "highest_vibration_at_Γ_without_the_longitudinal_shift_in_cm⁻¹": 1016, "highest_vibration_at_Γ_with_the_longitudinal_shift_in_cm⁻¹": 1016}, "notes_on_the_results": {"notes": ["Our DFT code calculated the response to a field and the vibrations at Γ by perturbation theory in HSE06+D3, for the relaxed crystal. The force constants come from a coarser k-mesh than usual, and are corrected by the change that r²SCAN shows between the two. The field's k-mesh was a little too coarse. So the response is corrected by two thirds of the change that r²SCAN shows from that mesh to a converged one, since HSE06's electronic permittivity changed by about that share in our tests. Uncorrected, its mean is 3.62.", "Electronic permittivity ε∞, with the ions held: 3.49 along a, 3.96 along b and 3.46 along c, with a mean of 3.64. Well below the gap and above the vibrations, the mean gives a refractive index of 1.907, and the birefringence is 0.131.", "Born charges in e, as means over directions, with their range over an element's sites: Bi +3.51, Mg +2.35 to +2.36, V +3.69, O −2.11 to −1.78.", "Static permittivity, with the ions free and the cell held: 8.26 along a, 17.7 along b and 9.99 along c, with a mean of 12.0. Of the 8.33 that the ions add to the mean, 2.15 comes from the vibration at 64 cm⁻¹ (kinetic energy 61% O, 24% Bi and 13% V), 1.23 from that at 309 cm⁻¹ (83% O and 16% Mg) and 0.80 from that at 91 cm⁻¹ (58% O, 22% Bi and 19% V). The polar vibrations' mean frequency, weighted by what each adds and taken over inverse squares, is 104 cm⁻¹.", "Optical vibrations at Γ, without the longitudinal shift, run from 35 to 1016 cm⁻¹, and number 117. The lowest one's kinetic energy is 44% Bi, 43% O and 10% Mg, and the highest one's 78% O and 20% V. With the field that a long polar wave brings, the polar vibrations reach 1009 cm⁻¹ at most, so the highest frequency is still the 1016 of one that isn't polar."]}, "run_times": {"this_calculation": ["Our DFT code, HSE06+D3 DFPT Γ-point phonons with their ground state (40 atoms, 8 k-points): 42 min on 32 vCPUs (Intel Xeon).", "Our DFT code, r²SCAN DFPT Γ-point phonons with their ground state, 2 runs (40 atoms): 51 s (8 k-points) and 1.9 min (24 k-points) on 16 vCPUs (AMD EPYC).", "Our DFT code, HSE06 single point (40 atoms, 6 k-points): 26 s on 16 vCPUs (Intel Xeon).", "Our DFT code, HSE06 DFPT permittivity and Born charges with their ground state (40 atoms, 6 k-points): 11 min on 16 vCPUs (AMD EPYC).", "Our DFT code, r²SCAN DFPT permittivity and Born charges with their ground state (40 atoms, 6 k-points): 71 s on 16 vCPUs (AMD EPYC).", "Our DFT code, r²SCAN DFPT permittivity and Born charges with their ground state (40 atoms, 24 k-points, further k-points of its own for the field's response): 43 s on 16 vCPUs (AMD EPYC).", "Together these used 26 vCPU-hours."]}}